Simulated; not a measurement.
{"formula": "TiNb2Au", "space_group": "P4/mmm", "property": "optical response and colour of a metal", "method": {"name": "r²SCAN", "program": "dft", "known_error": "In our tests on 21 metals, its reflectance near 633 nm missed the measured one by 4 percentage points in the median, but by 19 to 28 in copper, TiN and AuAl₂, and in an earlier test by 38 in VN."}, "notes": ["The spectrum is that of independent particles, without local fields or spin–orbit coupling. The free electrons' damping isn't calculated, but taken as 0.1 eV. The transitions between bands are smeared by 0.1 eV, and their lifetimes, which would smooth peaks and dips, are left out.", "A reflectance is a flat surface's at normal incidence, and the colour is that of its mirror reflection in daylight. They and ε are means over polarisations. The film is free-standing and has that mean ε, and the sunlight is AM1.5G. The sphere is far smaller than the wavelength, and a value for a range is a mean over photon energy.", "r²SCAN puts the filled d bands of Au too high, so any transitions from them begin too low, in a true metal by some tenths of an eV.", "The lowest plasmon is taken as the first energy at which ε₁ rises through zero with an ε₂ under 2, or under 5 if that zero is sharp. The strongest peak of energy loss can lie far higher. Over 8 eV ε₁ often grazes zero, so the plasmon can be many eV wide, and another zero could have counted. Its energy hasn't been tested against measurement."], "caution": "The crystal's structure or ground state is in some doubt; see the notes after the results.", "structure": {"cell": {"a": 3.904, "c": 4.539}, "sites": [["Ti", "1a", 0, 0, 0], ["Nb", "2e", 0, 0.5, 0.5], ["Au", "1c", 0.5, 0.5, 0]], "relaxed_in": "r²SCAN", "starting_structure": "a calculated one from the Alexandria database"}, "values": {"unscreened_plasma_energy_of_free_electrons_eV": 5.2, "least_unscreened_plasma_energy_over_polarisations_eV": 4.12, "polarisation_of_plasmon_and_onset": "across c", "lowest_plasmon_eV": 14.38, "interband_onset_eV": null, "reflectance_percent": {"450 nm": 57, "550 nm": 61, "633 nm": 65, "650 nm": 66}, "permittivity_at_633_nm": {"ε1": -8.3, "ε2": 24}, "interband_ε2": {"0.5 eV": 104, "0.75 eV": 73, "1 eV": 49, "1.25 eV": 36, "1.5 eV": 30, "2 eV": 23, "3 eV": 17, "5 eV": 7.1}, "plasmonic_quality_−ε1/ε2_at_633_nm": 0.34, "colour_CIELAB": {"L*": 83, "a*": 1, "b*": 4, "C*": 4}, "sunlight_absorbed_by_an_opaque_piece_percent": 33, "daylight_through_a_10_nm_film_percent": 19, "width_of_hyperbolic_range_eV": 0.0, "absorption_of_a_small_sphere_in_water_um2_per_um3": {"400 to 700 nm": 13, "700 to 1350 nm": 3.7}, "mean_interband_ε2_from_800_to_2500_nm": 55}, "ground_state": {"method": "r²SCAN", "program": "dft", "energy_above_hull_meV_per_atom": 100, "magnetic_order": "none"}, "notes_on_the_results": {"notes": ["The free electrons' plasma energy is 5.20 eV (5.7 across c and 4.1 along c). The plasmon is given for light polarised across c, where the crystal conducts best. With the transitions between bands, the lowest plasmon lies at 14.38 eV, where that polarisation's ε₁ rises through zero and ε₂, with the free electrons' part, is 1.3.", "For light polarised across c, the ε₂ of the transitions between bands is already over 1 at 0.3 eV, the lowest energy that is looked at, so no onset is given. A clear window, in which it stays under 1 just above the plasmon, is looked for only where the plasmon lies under 5 eV.", "At 633 nm, by axis, ε is −14 + 23i across c and 3.6 + 27i along c. Depending on the polarisation, it reflects 69% across c and 57% along c, a contrast of 13 points by the unrounded values.", "The absorption of a small sphere of it in water has no strong, clear peak between 0.5 and 5 eV, but rises to 70 μm² per μm³ by 5 eV. The sphere's plasmon needs ε₁ near −3.5 and a small ε₂.", "From 1.32 eV to 2.34 eV, ε₁ is negative for one polarisation and positive for another, and that is the widest of several such stretches. But to count as hyperbolic it has to be larger in size than ε₂ in both, and no such range is 0.05 eV wide. Within that stretch it comes nearest at 1.64 eV, where ε is −17 + 36i across c and 8.6 + 24i along c.", "The remaining notes are on the crystal's structure and ground state.", "Another structure of this formula, one from our own calculations in space group Ama2, lies 99 meV per atom below the crystal."]}, "run_times": {"this_property": ["r²SCAN single point with independent-particle optics (4 atoms, 864 k-points, 67 bands, k·p interpolation between the k-points): 57 s on 4 vCPUs (Intel Xeon)."]}}